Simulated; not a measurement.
{"formula": "Cs2Sn2Se5", "space_group": "C2/c", "property": "electric field gradients and quadrupole couplings", "method": {"name": "r²SCAN+rVV10", "program": "dft", "known_error": "In our tests on 74 crystals, 83 quadrupole couplings of various elements lay typically 10% from the measured ones, and within 25% four times in five, though small ones can be far off."}, "notes": ["The gradients are for atoms at rest. Vzz is the tensor's principal value of largest size. A coupling is the size of eQVzz/h, for the isotope's tabulated quadrupole moment Q (Stone, IAEA, INDC(NDS)-0833, 2021). A site's number counts its element's sites in the structure's order.", "Spin–orbit coupling is left out, which can move the gradients at and beside Sn. In our tests it moved some heavy elements' by next to nothing, and Bi's in Bi₂Se₃ by over half.", "The remaining notes are on the crystal's structure and ground state.", "The gap in r²SCAN+rVV10 is typically 20 to 30% too narrow, by our tests."], "caution": "Some of these results are doubtful; see the notes after them.", "structure": {"cell": {"a": 11.655, "b": 8.73, "c": 12.41, "beta": 108.83}, "sites": [["Cs", "8f", 0.2335, 0.1741, 0.3235], ["Sn", "8f", 0.0973, 0.3516, 0.9433], ["Se", "4e", 0, 0.7991, 0.25], ["Se", "8f", 0.0084, 0.3682, 0.1104], ["Se", "8f", 0.1854, 0.0651, 0.0317]], "relaxed_in": "r²SCAN+rVV10", "starting_structure": "a guess, made by putting other elements into another crystal's structure, and relaxing or resizing it with learned potentials"}, "values": {"sites": {"Cs": {"Vzz_1e21_V_per_m2": -4.62, "asymmetry": 0.97, "Vzz_axis": "at 18° to its shortest bond (to Se)", "isotope": "133Cs", "quadrupole_coupling_size_MHz": 0.383, "highest_NQR_line_MHz": 0.074}, "Sn": {"Vzz_1e21_V_per_m2": -5.81, "asymmetry": 0.53}, "Se1": {"Vzz_1e21_V_per_m2": -34.1, "asymmetry": 0.79}, "Se2": {"Vzz_1e21_V_per_m2": 28.2, "asymmetry": 0.78}, "Se3": {"Vzz_1e21_V_per_m2": 29.2, "asymmetry": 0.95}}}, "ground_state": {"method": "r²SCAN+rVV10", "program": "dft", "energy_above_hull_meV_per_atom": 0, "magnetic_order": "none"}, "notes_on_the_results": {"notes": ["Where the asymmetry is near 1, Vzz's sign and axis say little."]}, "run_times": {"this_property": ["r²SCAN+rVV10 single point with electric field gradients (18 atoms, 75 k-points): 19 s on 16 vCPUs (Intel Xeon)."]}}